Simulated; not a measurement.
{"formula": "HfPt7Si2", "space_group": "I4/mmm", "property": "optical response and colour of a metal", "method": {"name": "r²SCAN", "program": "dft", "known_error": "In our tests on 21 metals, its reflectance near 633 nm missed the measured one by 4 percentage points in the median, but by 19 to 28 in copper, TiN and AuAl₂, and in an earlier test by 38 in VN."}, "notes": ["The spectrum is that of independent particles, without local fields or spin–orbit coupling. The free electrons' damping isn't calculated, but taken as 0.1 eV. The transitions between bands are smeared by 0.1 eV, and their lifetimes, which would smooth peaks and dips, are left out.", "A reflectance is a flat surface's at normal incidence, and the colour is that of its mirror reflection in daylight. They and ε are means over polarisations. The film is free-standing and has that mean ε, and the sunlight is AM1.5G. The sphere is far smaller than the wavelength, and a value for a range is a mean over photon energy.", "The lowest plasmon is taken as the first energy at which ε₁ rises through zero with an ε₂ under 2, or under 5 if that zero is sharp. The strongest peak of energy loss can lie far higher. Over 8 eV ε₁ often grazes zero, so the plasmon can be many eV wide, and another zero could have counted. Its energy hasn't been tested against measurement."], "structure": {"cell": {"a": 3.985, "c": 19.749}, "sites": [["Hf", "2a", 0, 0, 0], ["Pt", "2b", 0, 0, 0.5], ["Pt", "4d", 0, 0.5, 0.25], ["Pt", "8g", 0, 0.5, 0.1032], ["Si", "4e", 0, 0, 0.3242]], "relaxed_in": "r²SCAN", "starting_structure": "a guess, made by putting other elements into another crystal's structure, and relaxing or resizing it with learned potentials"}, "values": {"unscreened_plasma_energy_of_free_electrons_eV": 4.51, "least_unscreened_plasma_energy_over_polarisations_eV": 3.98, "polarisation_of_plasmon_and_onset": "across c", "lowest_plasmon_eV": 17.95, "interband_onset_eV": null, "reflectance_percent": {"450 nm": 56, "550 nm": 56, "633 nm": 54, "650 nm": 53}, "permittivity_at_633_nm": {"ε1": 12, "ε2": 27}, "interband_ε2": {"0.5 eV": 20, "0.75 eV": 26, "1 eV": 28, "1.25 eV": 19, "1.5 eV": 20, "2 eV": 27, "3 eV": 18, "5 eV": 9.2}, "colour_CIELAB": {"L*": 79, "a*": -2, "b*": -1, "C*": 3}, "sunlight_absorbed_by_an_opaque_piece_percent": 45, "daylight_through_a_10_nm_film_percent": 15, "width_of_hyperbolic_range_eV": 0.0, "absorption_of_a_small_sphere_in_water_um2_per_um3": {"400 to 700 nm": 9.9, "700 to 1350 nm": 4.8}, "mean_interband_ε2_from_800_to_2500_nm": 23}, "ground_state": {"method": "r²SCAN", "program": "dft", "energy_above_hull_meV_per_atom": 5, "magnetic_order": "none"}, "notes_on_the_results": {"notes": ["The free electrons' plasma energy is 4.51 eV (4.7 across c and 4.0 along c). The plasmon is given for light polarised across c, where the crystal conducts best. That polarisation's ε₁ first rises through zero at 0.80 eV, but with an ε₂ of 31 that is too damped to count as a plasmon. The lowest zero that is sharp, or has little loss, is the plasmon at 17.95 eV.", "Up to 8 eV, the mean ε₂ of the transitions between bands has local peaks of 29 at 0.9 eV and 30 at 2.4 eV. For light polarised across c, the ε₂ of the transitions between bands is already over 1 at 0.3 eV, the lowest energy that is looked at, so no onset is given. A clear window, in which it stays under 1 just above the plasmon, is looked for only where the plasmon lies under 5 eV.", "At 633 nm, depending on the polarisation, it reflects 52% across c and 57% along c, a contrast of 5 points.", "The absorption of a small sphere of it in water has no strong, clear peak between 0.5 and 5 eV, but rises to 50 μm² per μm³ by 5 eV. The sphere's plasmon needs ε₁ near −3.5 and a small ε₂.", "From 4.53 eV to 5.58 eV, ε₁ is negative for one polarisation and positive for another, and that is the widest of several such stretches. But to count as hyperbolic it has to be larger in size than ε₂ in both, and no such range is 0.05 eV wide. Within that stretch it comes nearest at 5.20 eV, where ε is −1.8 + 8.9i across c and 2.1 + 9.6i along c."]}, "run_times": {"this_property": ["r²SCAN single point with independent-particle optics (10 atoms, 512 k-points, 169 bands, k·p interpolation between the k-points): 2.1 min on 4 vCPUs (AMD EPYC)."]}}